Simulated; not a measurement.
{"formula": "LaZnSnH", "space_group": "P4/nmm", "property": "orbital make-up of the electronic states", "method": {"name": "r²SCAN, with Löwdin's projections of the states", "program": "our DFT code", "known_error": "In our tests on 61 crystals, our DFT code and VASP agreed within 0.05 eV on a centre and 1 point on a share nine times in ten, but another choice of orbitals often changes a share by 10 to 60% of itself, and typically moves a centre by 0.1 eV, or by 0.3 for an early metal's d and 0.7 for a metal's p."}, "notes": ["Our DFT code projects the states on free atoms' orbitals, made orthogonal by Löwdin's method, and our own script averages over energy, so counts and shares are approximate.", "A shell's centre is the mean energy of the middle 80% of its filled states, over all its element's atoms, and its marks are the means around their 10% and 90% points. Its count includes its share of the bonds, so a formally empty shell has one too.", "In our tests against measurement (in arXiv:1505.05245 and arXiv:2007.11150), r²SCAN put the d states of Zn and Cd 1.6 to 3.2 eV too high.", "Energies are from the Fermi level, and states are counted down to −12 eV, or −17 for La 5d, Zn 3d, Sn 5s and Sn 5p. A shell may have gaps between its marks, so its centre is a mean and needn't be a level. Weight in a distant band can pull a mark far out, and the centre too.", "Densities of states are of both spins, and are converged to about 5%, except beside narrow peaks and in dips. Those at the Fermi level are averaged over about 0.1 eV, so beside a steep edge they take in its tail.", "The rest of the states lies in shells that aren't named, such as most elements' outer s, or in no orbital, as between the atoms. Most metals' empty p shells aren't projected on, so their neighbours' counts and shares take in part of that weight.", "The d shell of La is wide enough to take in part of the neighbours' states, so its weight in the filled states and at the Fermi level can be too high.", "The f shell of La is empty in the free atom, so its count is mixed in from other states, and its weight in the filled states and at the Fermi level depends much on the projection.", "These states are calculated without spin–orbit coupling, which would split Sn 5p."], "structure": {"origin_choice": 2, "cell": {"a": 4.433, "c": 7.889}, "sites": [["La", "2c", 0.25, 0.25, 0.3475], ["Zn", "2a", 0.75, 0.25, 0], ["Sn", "2c", 0.25, 0.25, 0.7967], ["H", "2b", 0.75, 0.25, 0.5]], "relaxed_in": "r²SCAN", "starting_structure": "a guess, made by putting other elements into another crystal's structure, and relaxing or resizing it with learned potentials"}, "values": {"filled_shells": {"La 5d": {"electrons_per_atom": 2.1, "centre_eV": -3.25, "lower_mark_eV": -6.6, "upper_mark_eV": -1.0}, "La 4f": {"electrons_per_atom": 0.2, "centre_eV": -1.89, "lower_mark_eV": -4.7, "upper_mark_eV": -0.3}, "Zn 3d": {"electrons_per_atom": 10.0, "centre_eV": -7.97, "lower_mark_eV": -8.4, "upper_mark_eV": -7.7}, "Sn 5s": {"electrons_per_atom": 1.5, "centre_eV": -7.91, "lower_mark_eV": -9.6, "upper_mark_eV": -4.2}, "Sn 5p": {"electrons_per_atom": 3.4, "centre_eV": -2.77, "lower_mark_eV": -5.9, "upper_mark_eV": -1.0}, "H 1s": {"electrons_per_atom": 1.1, "centre_eV": -4.56, "lower_mark_eV": -5.4, "upper_mark_eV": -2.8}}, "states_at_the_fermi_level_per_eV_per_atom": 0.083, "mean_states_per_eV_per_atom_in_ranges_from_the_fermi_level": {"−1.5 to 0 eV": 0.23, "−0.3 to 0 eV": 0.13, "0 to 0.3 eV": 0.088, "0 to 1.5 eV": 0.59}, "shares_at_the_fermi_level_percent": {"Sn 5p": 43, "La 5d": 22, "La 4f": 13, "H 1s": 3, "Zn 3d": 1, "Sn 5s": 1, "the rest": 17}, "states_at_the_fermi_level_per_eV_per_atom_of_its_element": {"La 5d": 0.072, "La 4f": 0.045, "Zn 3d": 0.005, "Sn 5s": 0.004, "Sn 5p": 0.14, "H 1s": 0.01}}, "ground_state": {"method": "r²SCAN", "program": "our DFT code", "energy_above_hull_meV_per_atom": 0, "magnetic_order": "none"}, "notes_on_the_results": {"notes": ["Within 1.5 eV of the Fermi level the density of states, per eV and atom and averaged over about 0.1 eV, is highest (1.28) at the upper end of that range. Within 1.5 eV of the Fermi level it is lowest (0.066) at +0.05 eV."]}, "run_times": {"this_property": ["Our DFT code, r²SCAN single point with density of states (8 atoms, 320 k-points, 2,025-point k-mesh for the density of states): 19 s on 16 vCPUs (Intel Xeon)."]}}